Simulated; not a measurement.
{"formula": "PdAlO2", "space_group": "R-3m", "property": "relaxed structure and formation energy", "method": {"name": "r²SCAN", "program": "dft", "known_error": "On oxides and halides in our tests, it missed measured formation enthalpies by 0.07 eV per atom and volumes by 1% on average. Its competing phases and elements may have used any of our builds. Put on one zero, their energies agreed within 0.13 meV per atom in nine of ten, but about one magnetic run in fifty ended in another state."}, "notes": ["A learned potential took the relaxation's first steps, and DFT finished it. No distortion of lower symmetry was looked for, except any that an order of spins or orbitals brings, so the crystal may be unstable against one.", "The hull is built from a list of measured and predicted phases of these elements, in the same method. Most of those were relaxed by a learned potential and then loosely by DFT, which in a few left the potential's cell as it was.", "In our tests the cohesive energies of 22 transition metals missed by 0.4 eV per atom on average, and a compound carries its elements' errors in proportion.", "The states at the Fermi level are averaged over about 0.1 eV.", "The formation energy is relative to fcc Pd (ferromagnetic in r²SCAN, unlike the real metal; the moments lower that metal by about 10 meV per Pd atom), fcc Al and O₂ molecules.", "Our list of phases has no other structure of this formula, so none was compared."], "structure": {"cell": {"a": 2.83, "c": 17.925}, "sites": [["Pd", "3a", 0, 0, 0], ["Al", "3b", 0, 0, 0.5], ["O", "6c", 0, 0, 0.1131]], "relaxed_in": "r²SCAN", "before_relaxation": {"source": "a calculated one from the Alexandria database", "space_group": "R-3m", "cell": {"a": 2.866, "c": 18.096}, "sites": [["Pd", "3a", 0, 0, 0], ["Al", "3b", 0, 0, 0.5], ["O", "6c", 0, 0, 0.1134]]}}, "values": {"formation_energy_eV_per_atom": -2.225, "energy_above_hull_meV_per_atom": 0, "cohesive_energy_eV_per_atom": 5.57, "band_gap_eV": 0.0, "states_at_fermi_level_per_eV_per_atom": 0.11, "unenhanced_sommerfeld_coefficient_mJ_per_K2_per_mol_of_atoms": 0.26, "density_g_per_cm3": 6.63, "volume_Å3_per_atom": 10.36, "magnetic_order": "none", "dimensions_of_bonding": 3, "is_polar": false, "nearest_neighbours_Å": {"Al–O": 1.89, "Pd–O": 2.03}, "neighbours": {"Pd": "2 O at 2.03 Å (180° apart) and 6 Pd at 2.83 Å", "Al": "6 O at 1.89 Å [AlO₆ octahedron, angles 83 to 97°]", "O": "3 Al at 1.89 Å and 1 Pd at 2.03 Å"}, "shortest_distances_of_other_pairs_Å": {"Al–Al": 2.83, "Pd–Al": 3.41}, "lowest_mixture_of_other_formulas": [{"formula": "Al2O3", "space_group": "R-3c", "share_of_atoms": 0.625, "formation_energy_eV_per_atom": -3.308, "structure_is_from": "the Materials Project"}, {"formula": "PdO", "space_group": "P4_2/mmc", "share_of_atoms": 0.25, "formation_energy_eV_per_atom": -0.586, "structure_is_from": "the Materials Project"}, {"formula": "Pd", "share_of_atoms": 0.125}], "energy_above_that_mixture_meV_per_atom": -11}, "notes_on_the_results": {"notes": ["Through its 6 O, Al shares edges with 6 Al. That count leaves out Pd.", "The relaxed crystal is itself among the listed phases, one from Alexandria.", "No lower state came from starting with parallel or opposed spins. The first, coarse run had moments, which died in the relaxation."]}, "run_times": {"relaxation_and_ground_state": ["The learned potential PET-MAD, first guess at the structure, which DFT may not use (4 atoms): 13 s on 4 vCPUs (Intel Xeon).", "r²SCAN single point, 7 runs: from 5 s (4 atoms, 400 k-points, spin-polarised, light settings) to 11 s (8 atoms, 200 k-points, spin-polarised, light settings) on 4 vCPUs (AMD EPYC), summing to 55 s.", "r²SCAN relaxation, 3 runs (4 atoms): from 7 s (1,323 k-points, spin-polarised, 6 steps) to 10 s (5,776 k-points, 5 steps) on 16 vCPUs (AMD EPYC), summing to 27 s.", "r²SCAN single point with band energies (4 atoms, 1,323 k-points, bands at 582 k-points): 13 s on 4 vCPUs (AMD EPYC).", "Together these used 13 vCPU-minutes."]}}